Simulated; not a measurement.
{"formula": "Pt4Sb3As", "space_group": "P-6m2", "property": "electric field gradients and quadrupole couplings", "method": {"name": "r²SCAN", "program": "dft", "known_error": "In our tests on 74 crystals, 83 quadrupole couplings of various elements lay typically 10% from the measured ones, and within 25% four times in five, though small ones can be far off."}, "notes": ["Spin–orbit coupling is left out, which can move the gradients at and beside Pt and Sb. In our tests it moved some heavy elements' by next to nothing, and Bi's in Bi₂Se₃ by over half."], "caution": "Some of these results are doubtful; see the notes after them.", "values": {"sites": null}, "structure": {"cell": {"a": 4.113, "c": 11.017}, "sites": [["Pt", "2g", 0, 0, 0.1264], ["Pt", "2g", 0, 0, 0.3786], ["Sb", "1c", "1/3", "2/3", 0], ["Sb", "2i", "2/3", "1/3", 0.2581], ["As", "1d", "1/3", "2/3", 0.5]], "relaxed_in": "r²SCAN", "starting_structure": "a calculated one, made by putting other elements into a structure from the Materials Project or the Crystallography Open Database and relaxing it with the learned potential PET-OMat"}, "ground_state": {"method": "r²SCAN", "program": "dft", "energy_above_hull_meV_per_atom": 83, "magnetic_order": "none"}, "notes_on_the_results": {"notes": ["The gradients are for atoms at rest. Vzz is the tensor's principal value of largest size, in 10²¹ V/m², and η its asymmetry. C_Q is the size of eQVzz/h, for ⁷⁵As, which has spin 3/2 and Q = +311 mb (Stone, IAEA, INDC(NDS)-0833, 2021). A site's number counts its element's sites in the structure's order. None is given as a value, since a gradient at As didn't settle.", "The gradient at As didn't settle, since its Vzz of about −0.15 changes by 0.13 on a coarser mesh of k-points.", "Vzz at other sites: Pt1 −5.57, Pt2 −7.40, Sb1 +1.10, Sb2 +1.53. Vzz at Pt is unsure, since it's what is left of large parts that cancel, on which our codes have disagreed.", "At another element's site that isn't called unsure, a coarser mesh of k-points may change the gradient by up to a quarter, or by 0.04 × 10²¹ V/m² where it is small."]}, "run_times": {"this_property": ["r²SCAN single point with electric field gradients (8 atoms, 3,200 k-points): 14 s on 16 vCPUs (AMD EPYC).", "r²SCAN single point with electric field gradients (8 atoms, 1,536 k-points): 51 s on 4 vCPUs (Intel Xeon).", "Together these used 7.1 vCPU-minutes."]}}